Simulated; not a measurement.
{"material": "amorphous Hf₀.₉Dy₀.₁O₁.₉₅ on 4H-SiC", "family": "amorphous insulators on GaN and silicon carbide", "design": {"channel": "4H-SiC", "host": "Hf", "guest": "Dy", "share": 0.1, "nitrogen": 0}, "what": "one cell of amorphous Hf₀.₉Dy₀.₁O₁.₉₅", "formula": "Dy4Hf31O68", "method": "Quenched from the melt with the learned potential PET-MAD, which also gave the vibrations, and relaxed with its cell in r²SCAN (our DFT code). The gap with vibrations is from one snapshot, so its difference from the gap at rest is noisy. A gap is at Γ. It passes over one filled level for every 20 anions, and up to as many empty ones that are spread over fewer than ten atoms. The optical permittivity is from r²SCAN in VASP.", "check_against_measurements": {"summary": "Barriers for holes were compared with 18 photoemission values from three groups, mostly of simple oxides on GaN. A change of insulator within one group's values was 0.63 eV off, against 1.03 eV for predicting no change, but among the metal oxides alone it was hardly better than predicting no change. Barriers for electrons failed the same check (1.6 eV off, no better than no change), and oxynitrides, the interface's own dipole and the other properties are unchecked.", "properties": {"barrier for holes": {"bar": "missed, with an error in a change of 0.63 eV, where 0.5 was allowed and predicting no change gives 1.03", "least_change_taken_as_resolved": "0.65 eV"}}, "failed": {"barrier for electrons": "an error in a change of 1.63 eV, against a bar of 0.50 and 1.60 for predicting no change"}}, "known_limit": "Against 12 measured cases on GaN and SiC, ten of this method's conduction edges were within about 0.8 eV, as often high as low. MgO's was about 3 eV too low, and that of an oxide of Al and Ti 1.5 eV too high. So a change in the barrier for electrons between insulators was no better than predicting none. Where our DFT code holds a lanthanide's 4f shell in the core, it uses pslibrary's PAW files with an added f projector. That projector was set by agreement with VASP, so a repeat in VASP isn't wholly independent.", "caveats": ["The learned potential treated Dy as Y. DFT has Dy with its 4f shell in the core, so the edges leave out any 4f levels.", "By our own rule, a cell is partly crystallised if its cations' strongest Bragg peak is over half a perfect crystal's. Glassy ones have 0.15 to 0.4 of it, and some lie between.", "The hybrid's gaps of these glasses can miss those of real films by about 2 eV either way. Silica's is 9.9 eV against a measured 8.9 (Afanas'ev and Stesmans, 2000), and MgO's barriers on GaN are 2.3 eV for holes and 0.1 for electrons, against a measured 1.2 and 2.8 (Supardan and colleagues, 2019)."], "quench_ps": 14.1, "partly_crystallised": false, "density_g_cm3": 8.711, "optical_permittivity_zz": 3.987, "gap_ev": {"r2scan": 4.509, "hse06": 5.598, "dielectric_dependent_pbe0": 6.365, "dielectric_dependent_pbe0_with_vibrations": 6.134}, "cations": {"Dy": {"anions_around": 6.75, "median_bond_angstrom": 2.309}, "Hf": {"anions_around": 6.29, "median_bond_angstrom": 2.108}}, "largest_force_left_ev_angstrom": 0.04, "structure_from_learned_potential": {"lattice_angstrom": [[11.146, 0.0, 0.0], [0.0, 11.146, 0.0], [0.0, 0.0, 11.146]], "sites_fractional": [["O", 0.0761, 0.0596, 0.6817], ["O", 0.6304, 0.2794, 0.7765], ["O", 0.2342, 0.6905, 0.8103], ["O", 0.3994, 0.8158, 0.2764], ["Hf", 0.1605, 0.4716, 0.5875], ["Hf", 0.0596, 0.5726, 0.1481], ["O", 0.9026, 0.0749, 0.4918], ["Hf", 0.5509, 0.1661, 0.223], ["O", 0.3271, 0.1554, 0.6307], ["O", 0.0244, 0.5787, 0.5344], ["Hf", 0.3195, 0.9896, 0.2543], ["O", 0.6039, 0.2065, 0.0467], ["Hf", 0.3639, 0.706, 0.6742], ["O", 0.1, 0.9125, 0.4957], ["O", 0.4659, 0.7989, 0.8072], ["Hf", 0.6326, 0.6301, 0.5487], ["Hf", 0.0073, 0.2199, 0.5553], ["Hf", 0.3511, 0.7163, 0.1267], ["O", 0.6857, 0.1878, 0.3616], ["Hf", 0.9468, 0.9342, 0.6048], ["O", 0.4591, 0.7106, 0.5122], ["Hf", 0.9149, 0.6642, 0.6604], ["O", 0.4966, 0.7837, 0.0347], ["Dy", 0.1175, 0.2334, 0.2623], ["O", 0.8336, 0.1436, 0.9605], ["O", 0.0277, 0.8082, 0.7142], ["O", 0.0296, 0.421, 0.243], ["O", 0.2732, 0.8684, 0.6749], ["O", 0.8218, 0.9667, 0.7399], ["O", 0.2644, 0.8408, 0.0064], ["Hf", 0.4235, 0.9344, 0.954], ["O", 0.5298, 0.6125, 0.7097], ["O", 0.3199, 0.5194, 0.68], ["Hf", 0.8167, 0.7457, 0.3432], ["O", 0.8372, 0.328, 0.5087], ["O", 0.8012, 0.5985, 0.4728], ["O", 0.9149, 0.6588, 0.8544], ["O", 0.9019, 0.5398, 0.0514], ["O", 0.8784, 0.4926, 0.7055], ["O", 0.5189, 0.0207, 0.3304], ["Hf", 0.3428, 0.2401, 0.4642], ["Hf", 0.253, 0.5109, 0.8688], ["Hf", 0.5378, 0.6418, 0.9087], ["Dy", 0.4831, 0.3933, 0.6958], ["O", 0.5184, 0.4564, 0.874], ["O", 0.3583, 0.1856, 0.2934], ["O", 0.6974, 0.0463, 0.1902], ["Hf", 0.6585, 0.8722, 0.7519], ["O", 0.0062, 0.7416, 0.0871], ["Hf", 0.7807, 0.3456, 0.6962], ["Hf", 0.1057, 0.7556, 0.4088], ["O", 0.9036, 0.2146, 0.7073], ["O", 0.2878, 0.0241, 0.8535], ["O", 0.9214, 0.7888, 0.5017], ["O", 0.1604, 0.1555, 0.4499], ["O", 0.1431, 0.2975, 0.6559], ["O", 0.5702, 0.5281, 0.4034], ["O", 0.7741, 0.44, 0.3], ["Hf", 0.6579, 0.3553, 0.4242], ["Hf", 0.9562, 0.0985, 0.8468], ["O", 0.6477, 0.5193, 0.0338], ["O", 0.4333, 0.0288, 0.1087], ["O", 0.0826, 0.2129, 0.8916], ["Dy", 0.0331, 0.9334, 0.1326], ["O", 0.6912, 0.7385, 0.8943], ["O", 0.5059, 0.2874, 0.5105], ["O", 0.5715, 0.9174, 0.6038], ["O", 0.7455, 0.7339, 0.6597], ["Hf", 0.5087, 0.8831, 0.4367], ["Hf", 0.8238, 0.0733, 0.3227], ["O", 0.5639, 0.35, 0.2503], ["O", 0.8277, 0.8967, 0.0347], ["O", 0.9799, 0.6454, 0.313], ["O", 0.165, 0.856, 0.2717], ["O", 0.2917, 0.4107, 0.4572], ["O", 0.0567, 0.3645, 0.46], ["Hf", 0.9266, 0.4748, 0.3951], ["O", 0.1782, 0.0705, 0.1739], ["O", 0.2237, 0.616, 0.2256], ["Hf", 0.8335, 0.714, 0.0168], ["O", 0.3375, 0.9705, 0.4423], ["Hf", 0.23, 0.0071, 0.573], ["O", 0.5934, 0.9845, 0.8896], ["O", 0.9514, 0.1451, 0.2351], ["O", 0.3179, 0.3369, 0.8402], ["O", 0.8115, 0.3773, 0.8844], ["O", 0.1225, 0.4917, 0.9927], ["Hf", 0.2278, 0.1958, 0.7927], ["Hf", 0.1717, 0.8607, 0.8362], ["Hf", 0.9577, 0.4886, 0.8851], ["Hf", 0.7141, 0.033, 0.0167], ["O", 0.8848, 0.9033, 0.289], ["Dy", 0.3726, 0.5806, 0.3758], ["O", 0.2326, 0.6636, 0.5001], ["O", 0.6581, 0.7798, 0.4143], ["O", 0.3657, 0.5977, 0.981], ["O", 0.0454, 0.9588, 0.9239], ["O", 0.1001, 0.5012, 0.7624], ["Hf", 0.6317, 0.527, 0.2113], ["O", 0.6546, 0.4449, 0.5988], ["Hf", 0.6442, 0.3503, 0.9464], ["O", 0.4673, 0.5957, 0.2038], ["O", 0.7472, 0.679, 0.1891]]}, "structure_after_r2scan": {"lattice_angstrom": [[11.287, 0.16, -0.11], [0.16, 11.056, 0.068], [-0.11, 0.068, 11.112]], "sites_fractional": [["O", 0.0793, 0.0563, 0.6872], ["O", 0.6373, 0.2788, 0.7789], ["O", 0.2389, 0.6922, 0.8101], ["O", 0.3864, 0.8288, 0.2702], ["Hf", 0.1603, 0.4728, 0.5902], ["Hf", 0.0624, 0.5731, 0.1509], ["O", 0.9063, 0.0787, 0.491], ["Hf", 0.5592, 0.1718, 0.2192], ["O", 0.3231, 0.1569, 0.6328], ["O", 0.0239, 0.5859, 0.5338], ["Hf", 0.3362, 0.0061, 0.2416], ["O", 0.6084, 0.2102, 0.0441], ["Hf", 0.36, 0.7032, 0.6696], ["O", 0.0976, 0.912, 0.4968], ["O", 0.4639, 0.7986, 0.8058], ["Hf", 0.6283, 0.6312, 0.5474], ["Hf", 0.0062, 0.2236, 0.557], ["Hf", 0.3471, 0.7159, 0.1254], ["O", 0.6894, 0.1881, 0.361], ["Hf", 0.947, 0.9382, 0.6098], ["O", 0.4525, 0.714, 0.5054], ["Hf", 0.9115, 0.6638, 0.6623], ["O", 0.4945, 0.7808, 0.0365], ["Dy", 0.1168, 0.2324, 0.2648], ["O", 0.8362, 0.143, 0.9606], ["O", 0.0283, 0.8043, 0.7151], ["O", 0.0286, 0.4205, 0.2453], ["O", 0.2729, 0.869, 0.6693], ["O", 0.8165, 0.9596, 0.7349], ["O", 0.2674, 0.8423, 0.0037], ["Hf", 0.4275, 0.9316, 0.9479], ["O", 0.525, 0.6113, 0.7041], ["O", 0.3197, 0.516, 0.6842], ["Hf", 0.8106, 0.7477, 0.3442], ["O", 0.8383, 0.3285, 0.5101], ["O", 0.7987, 0.6001, 0.4739], ["O", 0.91, 0.656, 0.8534], ["O", 0.9056, 0.5356, 0.0519], ["O", 0.8878, 0.4871, 0.7025], ["O", 0.5234, 0.0234, 0.325], ["Hf", 0.3531, 0.2306, 0.4641], ["Hf", 0.2551, 0.5109, 0.8723], ["Hf", 0.5356, 0.643, 0.908], ["Dy", 0.4857, 0.3913, 0.6953], ["O", 0.5222, 0.4571, 0.8721], ["O", 0.3602, 0.1953, 0.2858], ["O", 0.7029, 0.0503, 0.187], ["Hf", 0.6597, 0.8714, 0.7504], ["O", 0.0037, 0.7371, 0.0801], ["Hf", 0.7841, 0.3462, 0.6992], ["Hf", 0.0918, 0.7492, 0.4227], ["O", 0.9031, 0.2085, 0.7083], ["O", 0.2877, 0.0227, 0.851], ["O", 0.9111, 0.7952, 0.5067], ["O", 0.1555, 0.1594, 0.4514], ["O", 0.1358, 0.2983, 0.6635], ["O", 0.5681, 0.5263, 0.4059], ["O", 0.7719, 0.4399, 0.3028], ["Hf", 0.6606, 0.3546, 0.4267], ["Hf", 0.9649, 0.1046, 0.8543], ["O", 0.6489, 0.5209, 0.0352], ["O", 0.4394, 0.0383, 0.0972], ["O", 0.086, 0.2189, 0.8957], ["Dy", 0.03, 0.9242, 0.1384], ["O", 0.6874, 0.7358, 0.8942], ["O", 0.5113, 0.2824, 0.5103], ["O", 0.5677, 0.9174, 0.6016], ["O", 0.7392, 0.7266, 0.662], ["Hf", 0.5044, 0.886, 0.4361], ["Hf", 0.8288, 0.0748, 0.3216], ["O", 0.5659, 0.3545, 0.249], ["O", 0.8257, 0.8939, 0.0331], ["O", 0.9708, 0.6433, 0.3127], ["O", 0.1374, 0.8211, 0.2729], ["O", 0.2939, 0.4018, 0.4649], ["O", 0.0555, 0.3701, 0.4649], ["Hf", 0.9236, 0.4769, 0.3939], ["O", 0.1776, 0.0612, 0.1813], ["O", 0.2332, 0.5993, 0.2165], ["Hf", 0.8309, 0.7096, 0.0164], ["O", 0.3408, 0.9951, 0.4382], ["Hf", 0.2253, 0.0097, 0.5663], ["O", 0.5938, 0.983, 0.888], ["O", 0.9533, 0.1458, 0.236], ["O", 0.3208, 0.3347, 0.8439], ["O", 0.8152, 0.3813, 0.8839], ["O", 0.1257, 0.4935, 0.9945], ["Hf", 0.2303, 0.1977, 0.7939], ["Hf", 0.1736, 0.8634, 0.8335], ["Hf", 0.9634, 0.4863, 0.8867], ["Hf", 0.7161, 0.0351, 0.0128], ["O", 0.8813, 0.9024, 0.2889], ["Dy", 0.3689, 0.5722, 0.3756], ["O", 0.232, 0.6543, 0.5036], ["O", 0.6514, 0.7805, 0.4115], ["O", 0.3689, 0.5948, 0.9826], ["O", 0.048, 0.9572, 0.9273], ["O", 0.103, 0.5085, 0.7631], ["Hf", 0.6308, 0.5314, 0.2117], ["O", 0.6555, 0.4446, 0.6013], ["Hf", 0.6514, 0.3529, 0.9461], ["O", 0.4704, 0.6058, 0.2108], ["O", 0.7456, 0.6806, 0.1893]]}, "run_times": ["r²SCAN and HSE06 on the channel's crystal in our DFT code (8 atoms): 8 s on 16 vCPUs (Intel Xeon).", "melt, quench and vibrations of the glass with PET-MAD, 6 runs (103 atoms): 875 to 1,876 s each on 4 vCPUs (AMD EPYC, Intel Xeon).", "r²SCAN relaxation of the glass in our DFT code, 6 runs (103 atoms): 170 to 494 s each on 16 vCPUs (AMD EPYC, Intel Xeon).", "levels of the glass in our DFT code, once with HSE06 and twice with dielectric-dependent PBE0, 6 runs (103 atoms): 437 to 1,045 s each on 16 vCPUs (AMD EPYC, Intel Xeon).", "melt and quench of the insulator on the channel with PET-MAD, 10 runs (283 atoms): 906 to 2,776 s each on 16 vCPUs (AMD EPYC, Intel Xeon).", "r²SCAN relaxation of the stack in our DFT code, 10 runs (379 atoms): 238 to 1,894 s each on 16 vCPUs (AMD EPYC, Intel Xeon)."]}